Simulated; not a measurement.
{"material": "amorphous SiO₂/largely crystalline HfO₂ with an oxide layer of 75% Pa and 25% Ga", "family": "dipole layers between amorphous silica and largely crystalline hafnia", "design": {"dopant": "Pa", "codopant": "Ga", "share": 25}, "added_cations_1e14_per_cm2": {"Ga": 1.81, "Pa": 5.44}, "method": "Learned potentials made this structure. NEP89 quenched the two films, and PET-MAD relaxed them, and then, with every mass set to 25 u, melted the middle of the stack at 5000 K, held it at 3200 K for 4.5 ps, cooled it to 1400 K in 9 ps and then to 100 K, and relaxed it. r²SCAN at 500 eV (PAW, Γ point, dipole correction) then relaxed it for up to 12 steps, towards 0.12 eV/Å. Atoms tagged 0 stayed where the potentials put them, and those tagged 2 moved as one body. The undoped stacks' and crystalline oxides' values were calculated beforehand in the DFT code, with the same PAW files. A threshold shift is the vacuum step of a blank, which is the same stack with a layer of HfO₂, less this stack's.", "check_against_measurements": "This method missed its check: for six elements, differences between mean shifts were 0.32 V off, where 0.25 was allowed and predicting no change gives 0.44. That supports a large change's direction, and not its size. The other quantities are unchecked. No measured shift was compared for Ga. No measured shift was compared for Pa.", "limits": "There is no silicon channel, gate metal or fixed charge, and the layer was put at the interface by hand. The potentials have no explicit long-range electrostatics. PET-MAD's energies favour large dipoles more than r²SCAN's do, so it probably exaggerates differences between layers. The slab's free faces can set its gap. The melt's height is fixed by an assumed volume for each oxide, which the added thickness mostly repeats.", "note": "This is one small glass. Its step scatters from glass to glass by 0.6 to 1.2 V, depending on the layer, so only the mean of many is a prediction. A state's shares are as the DFT code divides it among the atoms, and another division would give other shares.", "zero_of_the_shifts": "The blank only adds HfO₂ to HfO₂, which should shift nothing, yet its vacuum step lies 0.26 ± 0.05 V from that of the stack with no layer, for an unknown cause. So the zero of these shifts is unsure by about that much, and those from the blank were mostly more negative than the measured ones. This layer's mean shift is negative from the blank and positive from the stack with no layer, so the calculation doesn't show which way it moves a threshold.", "threshold_shift_of_all_cells_V": {"mean": -0.136, "standard_error": 0.065, "cells": 128, "mean_from_the_stack_with_no_layer": 0.129}, "r2SCAN": {"vacuum_step_hafnia_less_silica_eV": -1.069, "slab_gap_eV": 2.679, "highest_filled_state_shares": {"Si": 0.0, "O": 0.94, "Hf": 0.04, "Ga": 0.0, "Pa": 0.01}, "lowest_empty_state_shares": {"Si": 0.0, "O": 0.1, "Hf": 0.0, "Ga": 0.0, "Pa": 0.9}, "threshold_shift_V": -1.236, "largest_force_left_eV_per_angstrom": 0.074, "dopants": {"Ga": {"effective_coordination_number": 3.98, "oxygen_bond_angstrom": 1.847, "share_of_its_oxygens_on_Si": 0.38, "share_of_its_oxygens_on_Hf": 0.25}, "Pa": {"effective_coordination_number": 5.09, "oxygen_bond_angstrom": 2.164, "share_of_its_oxygens_on_Si": 0.28, "share_of_its_oxygens_on_Hf": 0.66}}, "Si_O_Si_bridges": 41, "oxygens_on_one_Si": 14, "O_O_bonds": 0}, "structure_from_the_learned_potentials": {"cell_angstrom": [10.5, 10.5, 30.0], "elements": "Si O Si Si Si O O Si O O Si O O O O O Si O Si O O O O Si O Si Si O O O O Si O O O Si Si Si O O O Si Si Si Si O Si O O O O O O Si O O Si O O O O O O O O O Si O O Si O O Hf Hf O O O O Hf O Hf O O O O O O O Hf O O O O Hf Hf O O O Hf Hf O O Hf Hf O O O Hf O O O O O O O Hf Hf O Hf O O O O O O O O Hf O Hf O Hf Hf O O Hf O Hf O Hf O Hf Hf O O O Ga O O O O O O O Pa Pa O O O O Pa Ga O O O O O Pa Pa Pa", "tags": "00010100000110000111010101100011010000111011011010101100001101001110101121222121112211121121222212212221221122112221221111221112121121122122111111111111111111111111111111", "positions_angstrom": [[4.517, 4.554, 6.38], [3.075, 4.313, 7.073], [4.161, 9.939, 6.397], [9.108, 9.492, 10.35], [8.043, 7.101, 6.463], [1.564, 7.288, 12.367], [4.951, 3.144, 5.724], [3.866, 0.668, 8.878], [1.1, 3.578, 8.74], [8.564, 9.489, 8.829], [5.426, 1.963, 6.74], [4.237, 0.676, 10.416], [1.557, 4.069, 16.172], [9.339, 2.092, 8.468], [1.422, 2.11, 6.633], [8.844, 5.83, 5.866], [1.598, 0.598, 7.213], [8.118, 8.43, 11.013], [2.575, 5.977, 12.452], [6.629, 6.694, 12.219], [9.036, 8.365, 6.525], [5.759, 4.327, 11.894], [6.899, 2.22, 7.306], [6.73, 3.508, 12.917], [2.257, 0.732, 8.692], [3.308, 0.485, 11.728], [4.628, 1.499, 14.12], [7.51, 6.721, 7.96], [4.508, 1.939, 8.094], [8.569, 0.456, 6.571], [2.7, 5.399, 13.992], [7.706, 7.847, 12.443], [5.689, 4.797, 7.487], [8.905, 0.519, 10.834], [2.621, 10.382, 6.178], [6.006, 6.187, 8.259], [9.541, 4.578, 6.582], [8.461, 1.982, 7.087], [5.729, 6.033, 9.832], [2.56, 9.56, 11.572], [1.844, 5.31, 18.543], [9.264, 9.726, 7.361], [1.182, 8.821, 11.93], [10.305, 0.362, 13.984], [1.624, 3.633, 7.187], [2.253, 1.674, 12.004], [3.455, 8.564, 15.909], [5.227, 0.574, 5.926], [5.756, 2.574, 13.813], [0.638, 4.596, 6.322], [0.134, 8.987, 10.689], [5.017, 7.252, 7.538], [5.128, 0.519, 15.331], [5.512, 5.855, 11.426], [9.304, 4.631, 8.215], [4.519, 5.859, 5.389], [5.155, 7.275, 5.912], [0.322, 10.137, 7.406], [3.25, 2.186, 14.616], [1.983, 4.636, 11.774], [6.736, 7.377, 5.528], [9.238, 2.264, 18.77], [4.384, 8.617, 5.491], [4.37, 9.854, 8.037], [7.192, 4.799, 16.571], [9.805, 3.132, 10.696], [9.051, 1.941, 11.558], [8.979, 3.137, 6.065], [9.933, 1.532, 12.891], [10.008, 3.449, 9.1], [0.491, 9.557, 13.237], [9.02, 7.45, 13.301], [3.685, 2.914, 23.091], [1.854, 6.506, 20.334], [8.929, 1.503, 22.606], [3.688, 1.542, 24.565], [1.938, 4.032, 22.789], [3.798, 2.633, 20.748], [0.187, 2.917, 23.086], [7.251, 0.16, 20.749], [9.058, 1.214, 20.463], [3.74, 7.852, 20.945], [5.434, 1.503, 22.605], [3.683, 6.801, 24.536], [0.049, 7.814, 20.56], [5.648, 5.186, 18.838], [5.384, 10.462, 19.19], [1.94, 9.288, 22.777], [5.454, 6.45, 20.515], [3.704, 9.599, 17.232], [7.186, 4.362, 24.609], [0.334, 5.277, 20.757], [3.682, 4.359, 24.611], [0.189, 8.172, 23.057], [5.434, 5.51, 24.175], [8.934, 4.029, 22.794], [7.127, 5.34, 20.894], [3.692, 9.598, 24.595], [8.939, 0.247, 24.183], [7.109, 9.145, 19.327], [5.434, 4.03, 22.799], [0.188, 4.362, 24.604], [7.189, 8.168, 23.061], [2.334, 0.729, 16.273], [0.185, 6.802, 24.529], [5.431, 6.757, 22.583], [7.294, 2.645, 20.986], [0.369, 3.887, 17.827], [5.443, 9.286, 22.78], [1.938, 6.761, 22.579], [1.758, 2.769, 18.826], [7.738, 7.651, 15.675], [7.183, 1.544, 24.566], [0.19, 9.599, 24.595], [0.188, 1.543, 24.556], [0.271, 9.257, 18.864], [3.69, 8.169, 23.059], [7.183, 6.802, 24.538], [5.717, 1.551, 20.56], [0.353, 0.157, 20.397], [3.699, 1.936, 17.263], [1.219, 0.138, 17.735], [8.93, 6.758, 22.58], [7.192, 9.599, 24.6], [0.104, 2.576, 21.069], [9.427, 3.276, 16.373], [4.959, 8.029, 15.544], [1.937, 5.51, 24.168], [7.804, 7.239, 18.536], [7.183, 2.916, 23.092], [7.126, 1.648, 16.61], [3.679, 9.089, 19.298], [8.936, 5.51, 24.17], [5.297, 7.78, 18.863], [7.036, 7.929, 20.94], [5.441, 0.248, 24.184], [1.942, 1.505, 22.604], [5.442, 0.95, 17.383], [8.938, 9.287, 22.778], [1.941, 0.248, 24.181], [5.858, 2.531, 18.685], [7.831, 3.149, 17.67], [1.815, 1.589, 20.493], [3.644, 5.358, 20.395], [4.025, 6.362, 11.834], [9.935, 5.866, 15.635], [9.05, 4.39, 14.949], [3.082, 0.071, 20.35], [9.126, 10.11, 14.813], [6.641, 9.571, 17.217], [2.004, 8.054, 18.954], [9.215, 4.843, 18.549], [10.234, 8.33, 17.078], [2.667, 9.677, 15.028], [3.724, 4.014, 18.643], [10.049, 7.79, 15.185], [0.816, 1.205, 14.922], [4.183, 5.183, 16.805], [10.354, 4.084, 13.645], [7.626, 2.494, 12.007], [6.297, 6.485, 17.167], [2.639, 5.532, 15.859], [2.376, 7.345, 16.029], [6.9, 9.065, 13.187], [8.88, 9.946, 19.001], [4.405, 0.469, 12.909], [7.609, 4.428, 13.864], [8.945, 6.039, 20.35], [6.854, 9.508, 15.181], [1.581, 3.207, 13.41]]}, "structure_after_r2SCAN": {"cell_angstrom": [10.5, 10.5, 30.0], "elements": "Si O Si Si Si O O Si O O Si O O O O O Si O Si O O O O Si O Si Si O O O O Si O O O Si Si Si O O O Si Si Si Si O Si O O O O O O Si O O Si O O O O O O O O O Si O O Si O O Hf Hf O O O O Hf O Hf O O O O O O O Hf O O O O Hf Hf O O O Hf Hf O O Hf Hf O O O Hf O O O O O O O Hf Hf O Hf O O O O O O O O Hf O Hf O Hf Hf O O Hf O Hf O Hf O Hf Hf O O O Ga O O O O O O O Pa Pa O O O O Pa Ga O O O O O Pa Pa Pa", "tags": "00010100000110000111010101100011010000111011011010101100001101001110101121222121112211121121222212212221221122112221221111221112121121122122111111111111111111111111111111", "positions_angstrom": [[4.517, 4.554, 6.38], [3.075, 4.313, 7.073], [4.161, 9.939, 6.397], [8.938, 9.676, 10.387], [8.043, 7.101, 6.463], [1.453, 7.595, 12.442], [4.951, 3.144, 5.724], [3.866, 0.668, 8.878], [1.1, 3.578, 8.74], [8.564, 9.489, 8.829], [5.426, 1.963, 6.74], [4.19, 0.739, 10.43], [1.38, 4.516, 16.384], [9.339, 2.092, 8.468], [1.422, 2.11, 6.633], [8.844, 5.83, 5.866], [1.598, 0.598, 7.213], [7.894, 8.714, 11.106], [2.42, 6.26, 12.468], [6.404, 6.976, 12.261], [9.036, 8.365, 6.525], [5.609, 4.562, 11.954], [6.899, 2.22, 7.306], [6.613, 3.767, 12.954], [2.257, 0.732, 8.692], [3.217, 0.76, 11.728], [4.438, 1.856, 14.151], [7.51, 6.721, 7.96], [4.508, 1.939, 8.094], [8.569, 0.456, 6.571], [2.55, 5.648, 13.995], [7.462, 8.143, 12.541], [5.689, 4.797, 7.487], [8.66, 0.725, 10.783], [2.621, 10.382, 6.178], [6.006, 6.187, 8.259], [9.541, 4.578, 6.582], [8.461, 1.982, 7.087], [5.687, 6.121, 9.836], [2.367, 9.892, 11.667], [1.582, 5.776, 18.702], [9.264, 9.726, 7.361], [1.022, 9.11, 12.039], [10.139, 0.677, 14.016], [1.624, 3.633, 7.187], [2.216, 2.027, 11.902], [3.197, 9.008, 15.955], [5.227, 0.574, 5.926], [5.662, 2.833, 13.866], [0.638, 4.596, 6.322], [-0.046, 9.234, 10.818], [5.017, 7.252, 7.538], [4.889, 0.931, 15.418], [5.371, 6.072, 11.427], [9.304, 4.631, 8.215], [4.519, 5.859, 5.389], [5.155, 7.275, 5.912], [0.322, 10.137, 7.406], [3.064, 2.595, 14.556], [1.728, 4.968, 11.785], [6.736, 7.377, 5.528], [8.93, 2.755, 18.889], [4.384, 8.617, 5.491], [4.37, 9.854, 8.037], [6.957, 5.311, 16.647], [9.721, 3.255, 10.688], [8.876, 2.123, 11.533], [8.979, 3.137, 6.065], [9.829, 1.748, 12.815], [10.008, 3.449, 9.1], [0.314, 9.814, 13.359], [8.776, 7.747, 13.403], [3.424, 3.43, 23.185], [1.599, 7.008, 20.448], [8.668, 2.019, 22.7], [3.427, 2.058, 24.66], [1.677, 4.548, 22.883], [3.536, 3.162, 20.803], [-0.074, 3.434, 23.181], [6.99, 0.661, 20.817], [8.808, 1.709, 20.566], [3.489, 8.36, 21.031], [5.173, 2.019, 22.699], [3.422, 7.318, 24.631], [-0.216, 8.335, 20.637], [5.399, 5.662, 18.921], [5.125, 10.948, 19.259], [1.68, 9.805, 22.871], [5.21, 6.94, 20.611], [3.386, 10.03, 17.298], [6.925, 4.878, 24.704], [0.056, 5.819, 20.886], [3.422, 4.876, 24.706], [-0.072, 8.688, 23.152], [5.173, 6.026, 24.269], [8.673, 4.545, 22.889], [6.891, 5.859, 20.987], [3.431, 10.114, 24.69], [8.678, 0.764, 24.277], [6.844, 9.651, 19.397], [5.173, 4.546, 22.894], [-0.073, 4.878, 24.698], [6.928, 8.685, 23.156], [2.11, 1.184, 16.324], [-0.076, 7.318, 24.623], [5.17, 7.273, 22.677], [7.01, 3.143, 21.076], [0.11, 4.363, 17.969], [5.182, 9.803, 22.874], [1.677, 7.278, 22.673], [1.528, 3.235, 18.923], [7.524, 8.159, 15.777], [6.922, 2.06, 24.661], [-0.071, 10.116, 24.69], [-0.073, 2.059, 24.651], [0.016, 9.758, 18.91], [3.429, 8.686, 23.153], [6.922, 7.318, 24.632], [5.453, 2.043, 20.652], [0.119, 0.672, 20.419], [3.447, 2.411, 17.306], [0.915, 0.621, 17.719], [8.669, 7.274, 22.674], [6.932, 10.115, 24.695], [-0.151, 3.071, 21.156], [9.179, 3.726, 16.54], [4.733, 8.49, 15.674], [1.676, 6.026, 24.262], [7.501, 7.708, 18.618], [6.922, 3.432, 23.186], [6.851, 2.218, 16.702], [3.425, 9.576, 19.382], [8.675, 6.026, 24.264], [5.033, 8.261, 18.928], [6.77, 8.443, 21.02], [5.18, 0.764, 24.278], [1.681, 2.022, 22.698], [5.204, 1.461, 17.459], [8.677, 9.803, 22.872], [1.68, 0.764, 24.276], [5.554, 3.039, 18.786], [7.534, 3.694, 17.823], [1.566, 2.089, 20.611], [3.399, 5.868, 20.473], [3.856, 6.571, 11.768], [9.717, 6.245, 15.666], [8.878, 4.722, 15.034], [2.847, 0.58, 20.415], [8.921, 10.499, 14.844], [6.404, 10.103, 17.273], [1.742, 8.557, 19.041], [8.955, 5.333, 18.69], [9.975, 8.746, 17.165], [2.474, 10.14, 15.052], [3.437, 4.489, 18.75], [9.788, 8.178, 15.286], [0.638, 1.599, 14.882], [3.942, 5.701, 16.908], [10.223, 4.288, 13.804], [7.5, 2.749, 12.028], [5.994, 6.954, 17.269], [2.431, 5.924, 15.855], [2.127, 7.76, 15.962], [6.653, 9.352, 13.3], [8.626, 10.413, 19.087], [4.265, 0.798, 12.952], [7.494, 4.699, 13.884], [8.691, 6.599, 20.448], [6.628, 9.956, 15.26], [1.395, 3.464, 13.291]]}, "run_times": ["melt and quench of 2 cells with the learned potential PET-MAD, 64 runs (170 atoms): 2,707 to 6,638 s each on 4 vCPUs (AMD EPYC, Intel Xeon).", "r²SCAN relaxation, 128 runs (170 atoms): 291 to 1,567 s each on 16 vCPUs (AMD EPYC, Intel Xeon).", "HSE06 single point, 4 runs (170 atoms): 476 to 1,054 s each on 16 vCPUs (AMD EPYC, Intel Xeon)."]}